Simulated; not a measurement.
{"material": "amorphous ZrSiO₄", "defect": "As in place of Si", "method": "These results are calculated by density functional theory, in the hybrid HSE06 unless a key names another functional. The film is modelled by 6 periodic cells, with no surface, which were chosen from 8 for a low energy, a wide gap and few dangling bonds. First the learned potential PET-MAD-S 1.6 quenched them from the melt at about 70 K/ps, with springs to keep hot anions from pairing. r²SCAN then aged each by keeping whichever of over 100 local disturbances lowered it, and r²SCAN+rVV10 relaxed it to zero stress. Plain r²SCAN then relaxed its atoms once more. Each site is a random Si atom of a cell. The film only relaxes about the defect, and isn't melted or annealed with it, so an impurity that was there during growth may be bonded otherwise. Our plane-wave PAW DFT code relaxed each charge at fixed volume and spin, first in r²SCAN (500 eV) from distorted starts and from the neighbouring charges' structures, and then in HSE06 (450 eV) from the best of those, at Γ. Spin–orbit coupling and zero-point motion are left out. Charged cells have Kumagai and Oba's correction, and vertical levels that of Gake et al., both in our own code, with the film's dielectric constants from perturbation theory in r²SCAN, at Γ in one to three of its cells.", "known_error": "In our tests, mostly on vacancies, H and main-group guests in oxides and nitrides, a site's thermodynamic level in HSE06 moved by 0.05 eV in VASP at the same structures (root mean square), by 0.2 in a cell four times as large, and by 0.2 with 60% more starts, which moved a mean of six sites by 0.1. Most hardly moved, and a few by 1 eV or more. Those starts moved HSE06's vertical levels by 0.4 eV, and formation energies in both HSE06 and r²SCAN by 0.2, apart from two sites in Si₃N₄. Where we compared them, HSE06's gaps of such cells lay from about 1.5 eV under measured ones (SiO₂ and AlN) to about 1 over (Nb₂O₅), so whether a level near an edge is in a real film's gap isn't settled.", "check_against_measurements": "In HSE06, eleven vertical levels in amorphous oxides were 0.9 eV from measured absorption, photoemission and detrapping energies (root mean square), which misses our bar of 0.6, though an absorption also has the attraction that these leave out. The error in a change was 1.2 eV, against 2.1 for predicting none. HSE06's thermodynamic levels in two silicate glasses failed against redox potentials in melts: under 80% of pairs were in order, and changes were worse than predicting none. A melt compensates each charge and these cells don't, and the errors follow the defect's charge, by about 1 eV for each unit.", "definitions": "A level is the Fermi level at which two relaxed charges are equal in energy, whatever barrier lies between them. A vertical level keeps the atoms of its first charge, and has no attraction between electron and hole. Each method's edges are its own highest filled and lowest empty levels of the same cell with nothing added. They can be tail states, and they and the film's own traps can lie on the miscoordinated atoms that a fast quench leaves. U is the level at which a charge gains an electron less that at which it loses one. It is given only at sites where every carrier is on or beside the defect, and the spin on the As changes in both steps with no bond between anions made or broken, so its mean needn't be the difference of the mean levels. A carrier counts as spread if under about half of it lies in a sphere of 15 atoms' volume. So small a cell can't hold a shallow, hydrogen-like state. A state with no unpaired electron is spin-restricted. Each method has its own state of each charge, which is the lowest that it found, except that one with a spread carrier has to be 0.7 eV lower to count, and one with a carrier trapped elsewhere 0.5 eV. Charges that weren't tried can be lower, as the film itself can trap further carriers. A bond is any contact within 0.45 Å of the covalent radii's sum that no third atom bridges at over 80°. Formation energies have the Fermi level at the method's own valence edge, and exchange atoms with black As and Si. They leave out what the glass itself gained, where undoing the defect shows a gain. If the As held all the change, its formal valence would be the charge plus 4.", "charges_tried": ["+1", "0", "−1"], "sites": 6, "levels": [{"charges": "+1/0", "above_valence_edge_in_hse06_ev": {"mean": 3.95, "standard_deviation": 0.3, "sites": 6}, "below_conduction_edge_in_hse06_ev": {"mean": 1.62, "standard_deviation": 0.38, "sites": 6}, "above_valence_edge_by_site_in_hse06_ev": [3.83, 3.84, 4.08, 4.21, 4.26, 3.46], "above_valence_edge_in_r2scan_ev": {"mean": 2.97, "standard_deviation": 0.33, "sites": 6}}, {"charges": "0/−1", "above_valence_edge_in_hse06_ev": {"mean": 2.13, "standard_deviation": 0.33, "sites": 6}, "below_conduction_edge_in_hse06_ev": {"mean": 3.43, "standard_deviation": 0.4, "sites": 6}, "above_valence_edge_by_site_in_hse06_ev": [2.5, 2.27, 1.74, 2.35, 2.22, 1.71], "above_valence_edge_in_r2scan_ev": {"mean": 1.28, "standard_deviation": 0.32, "sites": 6}}, {"charges": "+1/−1", "above_valence_edge_in_hse06_ev": {"mean": 3.04, "standard_deviation": 0.26, "sites": 6}, "below_conduction_edge_in_hse06_ev": {"mean": 2.53, "standard_deviation": 0.35, "sites": 6}, "above_valence_edge_by_site_in_hse06_ev": [3.17, 3.06, 2.91, 3.28, 3.24, 2.58], "above_valence_edge_in_r2scan_ev": {"mean": 2.13, "standard_deviation": 0.25, "sites": 6}}], "vertical_levels": [{"from_charge": "0", "to_charge": "+1", "above_valence_edge_in_hse06_ev": {"mean": 1.07, "standard_deviation": 0.34, "sites": 6}, "below_conduction_edge_in_hse06_ev": {"mean": 4.5, "standard_deviation": 0.45, "sites": 6}, "above_valence_edge_by_site_in_hse06_ev": [0.89, 1.13, 0.91, 1.54, 1.34, 0.59]}, {"from_charge": "0", "to_charge": "−1", "above_valence_edge_in_hse06_ev": {"mean": 4.56, "standard_deviation": 0.36, "sites": 6}, "below_conduction_edge_in_hse06_ev": {"mean": 1.0, "standard_deviation": 0.42, "sites": 6}, "above_valence_edge_by_site_in_hse06_ev": [4.36, 4.49, 4.26, 4.8, 5.19, 4.28]}, {"from_charge": "−1", "to_charge": "0", "above_valence_edge_in_hse06_ev": {"mean": 0.43, "standard_deviation": 0.31, "sites": 6}, "below_conduction_edge_in_hse06_ev": {"mean": 5.14, "standard_deviation": 0.34, "sites": 6}, "above_valence_edge_by_site_in_hse06_ev": [0.95, 0.16, 0.39, 0.62, 0.19, 0.26]}], "u_by_charge_in_hse06_ev": {"0": {"mean": -1.81, "standard_deviation": 0.35, "sites": 6}}, "states_in_hse06": [{"charge": "+1", "sites_where_it_is_the_lowest_of_the_charges_tried_somewhere_in_the_gap": 6, "sites_by_unpaired_electrons": {"0": 6}, "bonds_of_the_added_As": {"O": {"mean_number": 4.2, "mean_length_angstrom": 1.69}}, "formation_energy_in_r2scan_ev": {"mean": 3.41, "standard_deviation": 0.43, "sites": 6}}, {"charge": "0", "sites_by_where_its_carriers_lie": {"on or beside the defect": 6}, "sites_where_it_is_the_lowest_of_the_charges_tried_somewhere_in_the_gap": 0, "sites_by_unpaired_electrons": {"1": 6}, "sites_by_element_with_most_spin": {"As": 6}, "spin_on_the_added_As_where_the_state_has_unpaired_electrons": {"mean": 0.39, "standard_deviation": 0.04, "sites": 6}, "bonds_of_the_added_As": {"O": {"mean_number": 4.0, "mean_length_angstrom": 1.81}}, "formation_energy_in_r2scan_ev": {"mean": 6.39, "standard_deviation": 0.17, "sites": 6}}, {"charge": "−1", "sites_by_where_its_carriers_lie": {"on or beside the defect": 6}, "sites_where_it_is_the_lowest_of_the_charges_tried_somewhere_in_the_gap": 6, "sites_by_unpaired_electrons": {"0": 6}, "bonds_of_the_added_As": {"O": {"mean_number": 3.0, "mean_length_angstrom": 1.77}, "Zr": {"mean_number": 0.3, "mean_length_angstrom": 2.9}}, "formation_energy_in_r2scan_ev": {"mean": 7.67, "standard_deviation": 0.28, "sites": 6}}], "film": {"cells": 6, "atoms_in_a_cell": {"O": 72, "Si": 18, "Zr": 18}, "atoms_of_all_its_cells_by_number_of_bonds_in_r2scan": {"O": {"2": 202, "3": 216, "4": 14}, "Si": {"4": 105, "5": 3}, "Zr": {"5": 14, "6": 57, "7": 35, "8": 2}}, "density_in_r2scan_rvv10_g_per_cm3": 3.78, "static_dielectric_constant_in_r2scan": 10.42, "electronic_dielectric_constant_in_r2scan": 3.32, "gap_in_hse06_ev": 5.57, "gap_in_r2scan_ev": 4.33, "cells_found_to_trap_one_hole_stably_with_nothing_added_in_hse06": "6 of 6", "level_of_that_hole_above_valence_edge_in_hse06_ev": {"mean": 0.85, "standard_deviation": 0.1, "sites": 6}, "cells_found_to_trap_one_electron_stably_with_nothing_added_in_hse06": "6 of 6", "level_of_that_electron_above_valence_edge_in_hse06_ev": {"mean": 5.01, "standard_deviation": 0.16, "sites": 6}}, "run_times": ["a batch of r²SCAN relaxations in our DFT code, 96 runs (108 atoms): 12 to 1,010 s each on 16 vCPUs (AMD EPYC, Intel Xeon).", "a batch of HSE06 relaxations in our DFT code, 35 runs (108 atoms): 42 to 271 s each on 16 vCPUs (AMD EPYC).", "a batch of HSE06 single points in our DFT code, 6 runs (108 atoms): 119 to 160 s each on 16 vCPUs (AMD EPYC)."]}